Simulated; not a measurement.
{"formula": "B6O", "space_group": "R-3m", "property": "relaxed structure and ground state", "method": {"name": "AM05", "program": "VASP 6.6.1", "in_general": "The crystal is relaxed with density functional theory in VASP, a plane-wave PAW code, using AM05, a GGA functional, with spin. DFT starts from a learned potential's guess (PET-MAD or PET-OMat) where that lies near the starting structure, and from the starting structure too where the guess goes far. A few collinear magnetic orders are tried wherever a moment survives, and the relaxation keeps the starting symmetry unless such an order lowers it. All this is at 0 K, for perfectly ordered crystals, without zero-point energy, spin–orbit coupling, a Hubbard U or long-range dispersion forces. VASP gives the energies, forces and stresses, and our own optimiser moves the atoms and the cell, with the stress corrected for the finite cutoff."}, "values": {"volume_Å3_per_atom": 7.28, "density_g_per_cm3": 2.63, "band_gap_eV": 1.83, "least_direct_gap_eV": 1.83, "magnetic_order": "none"}, "structure": {"cell": {"a": 5.367, "c": 12.261}, "sites": [["B", "18h", 0.1103, 0.8897, 0.3876], ["B", "18h", 0.158, 0.842, 0.1405], ["O", "6c", 0, 0, 0.1219]], "relaxed_in": "AM05", "starting_structure": "a measured one from the Crystallography Open Database", "before_relaxation": {"space_group": "R-3m", "cell": {"a": 5.374, "c": 12.331}, "sites": [["B", "18h", 0.1123, 0.8877, 0.3877], ["B", "18h", 0.152, 0.848, 0.138], ["O", "6c", 0, 0, 0.125]]}}, "measured": ["Measured at an unlisted temperature: a = 5.374 Å and c = 12.331 Å (AIP Conference Proceedings 231, 201, 1991; COD 1540089). The relaxed volume is 0.8% smaller. In the measured cell, the relaxed fractional coordinates put every atom within 0.07 Å of its measured place."], "notes_on_the_results": {"notes": ["Relaxed B₆O: space group R-3m, 14 atoms in the primitive cell, 7.28 Å³ per atom, 2.63 g/cm³", "Neighbours: B1 has 6 B (1 at 1.69, 4 at 1.78 and 1 at 1.80 Å). B2 has 1 O at 1.49 Å and 5 B (2 at 1.75, 2 at 1.78 and 1 at 1.80 Å). O has 3 B at 1.49 Å.", "Elemental O couldn't be calculated in AM05, so there is no formation energy.", "Magnetism: no moments survive from a start with parallel spins.", "Band gap (AM05): 1.83 eV, direct, at the zone-boundary point k = (0, 0, 1.5). Here k is in the reciprocal axes of the conventional cell."]}, "run_times": {"this_calculation": ["VASP, AM05 single point, 2 runs (14 atoms): 20 s (4×4×4 k-mesh, spin-polarised, light settings) and 28 s (6×6×6 k-mesh) on 16 vCPUs (Intel Xeon).", "The learned potential PET-OMat, finite-difference Hessian to precondition DFT's relaxation (14 atoms): 9 s on 4 vCPUs (Intel Xeon).", "VASP, AM05 relaxation (14 atoms, 4×4×4 k-mesh, 3 steps): 31 s on 16 vCPUs (AMD EPYC).", "VASP, AM05 single point with band energies (14 atoms, 108 k-points, bands at 73 k-points): 80 s on 16 vCPUs (AMD EPYC).", "Together these used 43 vCPU-minutes."]}}